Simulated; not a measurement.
{"formula": "Cu3Co4ZrO12", "space_group": "Immm", "property": "orbital make-up of the electronic states", "method": {"name": "r²SCAN+U (U = 3 eV on Cu and 2.3 eV on Co), with Löwdin's projections of the states", "program": "our DFT code", "known_error": "In our tests on eleven compounds of Cr to Ni, VASP's U, which acts on other orbitals than our DFT code's, gave the d states 1 to 9 points more of the valence edge, in one made the lowest empty state another band's, and moved the d states' centre up by up to 0.4 eV and the anion's p down by up to 0.6 in the five where those were compared, while another choice of orbitals often changes a share by 10 to 60% of itself."}, "notes": ["Our DFT code projects the states on free atoms' orbitals, made orthogonal by Löwdin's method, and our own script averages over energy, so counts and shares are approximate.", "A shell's centre is the mean energy of the middle 80% of its filled states, over all its element's atoms, and its marks are the means around their 10% and 90% points. Its count includes its share of the bonds, so a formally empty shell has one too.", "What a shell has below the lowest energy that is counted, as in the 2s bands of N, O and F, is left out, so its count can be short.", "Energies are from the Fermi level, and states are counted down to −12 eV. A shell may have gaps between its marks, so its centre is a mean and needn't be a level. Weight in a distant band can pull a mark far out, and the centre too.", "The U lowers the filled states of the shell that it acts on and raises the empty ones, so these figures depend on its size.", "Densities of states are of both spins, and are converged to about 5%, except beside narrow peaks and in dips. Those at the Fermi level are averaged over about 0.1 eV, so beside a steep edge they take in its tail.", "The rest of the states lies in shells that aren't named, such as most elements' outer s, or in no orbital, as between the atoms. Most metals' empty p shells aren't projected on, so their neighbours' counts and shares take in part of that weight.", "The remaining notes are on the crystal's structure and ground state.", "r²SCAN+U can choose the wrong magnetic order, or give one to a crystal that really has none.", "With a U, an order of the d orbitals can distort a crystal far more than it really does."], "caution": "The crystal's structure or ground state is in some doubt; see the notes after the results.", "structure": {"cell": {"a": 7.045, "b": 7.081, "c": 7.131}, "sites": [["Cu", "2a", 0, 0, 0], ["Cu", "2b", 0, 0.5, 0.5], ["Cu", "2c", 0.5, 0.5, 0], ["Co", "8k", 0.25, 0.25, 0.25], ["Zr", "2d", 0.5, 0, 0.5], ["O", "8l", 0, 0.3302, 0.2869], ["O", "8m", 0.2026, 0, 0.3323], ["O", "8n", 0.1732, 0.1989, 0]], "relaxed_in": "r²SCAN+U (U = 3 eV on Cu and 2.3 eV on Co)", "starting_structure": "a calculated one from the Open Quantum Materials Database"}, "values": {"filled_shells": {"Cu 3d": {"electrons_per_atom": 9.1, "centre_eV": -4.44, "lower_mark_eV": -6.7, "upper_mark_eV": -2.5}, "Co 3d": {"electrons_per_atom": 7.1, "centre_eV": -3.29, "lower_mark_eV": -6.4, "upper_mark_eV": -1.2}, "Zr 4d": {"electrons_per_atom": 1.7, "centre_eV": -4.11, "lower_mark_eV": -7.2, "upper_mark_eV": -1.4}, "O 2p": {"electrons_per_atom": 5.0, "centre_eV": -4.27, "lower_mark_eV": -7.1, "upper_mark_eV": -1.4}}, "states_at_the_fermi_level_per_eV_per_atom": 0.075, "mean_states_per_eV_per_atom_in_ranges_from_the_fermi_level": {"−1.5 to 0 eV": 0.44, "−0.3 to 0 eV": 0.13, "0 to 0.3 eV": 0.31, "0 to 1.5 eV": 0.16}, "shares_at_the_fermi_level_percent": {"O 2p": 53, "Cu 3d": 23, "Co 3d": 18, "Zr 4d": 1, "the rest": 6}, "states_at_the_fermi_level_per_eV_per_atom_of_its_element": {"Cu 3d": 0.12, "Co 3d": 0.066, "Zr 4d": 0.013, "O 2p": 0.066}}, "ground_state": {"method": "r²SCAN+U", "program": "our DFT code", "energy_above_hull_meV_per_atom": 94, "magnetic_order": "ferromagnetic"}, "notes_on_the_results": {"notes": ["Within 1.5 eV of the Fermi level the density of states, per eV and atom and averaged over about 0.1 eV, is highest (0.96) at −1.40 eV. Unaveraged, it is under 0.002, as in a gap or a very light band, from about +0.47 to +1.07 eV.", "The remaining notes are on the crystal's structure and ground state.", "The crystal's relaxation began in space group Im-3 with 20 atoms in the primitive cell, and didn't keep that symmetry.", "The electrons with a U may settle in several states, and this is the lowest that a search found in this cell.", "The crystal comes out as a metal with its U, which suits insulators: a U favours moments, and an order of charges or orbitals that would open a gap can be missed."]}, "run_times": {"this_property": ["Our DFT code, r²SCAN+U single point with density of states (20 atoms, 7×7×7 k-mesh, 13×13×13 k-mesh for the density of states, spin-polarised): 2.2 min on 16 vCPUs (AMD EPYC)."]}}